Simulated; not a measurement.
{"formula": "Ni8Si2Sb", "space_group": "C2/m", "property": "Bader charges", "method": {"name": "r²SCAN, with Bader's analysis of the density", "program": "our DFT code", "known_error": "In our tests on over 100 crystals, our DFT code's and VASP's mean charges of an element differed by 0.01 e in the median, and by about 0.3 e at most, in perchlorates, where our DFT code's match a calculation with all the electrons."}, "notes": ["Sites are numbered by element in the order of the structure's list, and are given only where an element's atoms differ by 0.05 e or more.", "A Bader charge is not an oxidation state: in a salt it's usually smaller, and in an alloy it also counts how the atoms share the space.", "Our own script averages the atoms' charges, and gives any maximum of the density on a bond between two like atoms of a non-metal or metalloid to those atoms.", "Electrons between the atoms, as in an electride, count as an atom's unless the density has a maximum there.", "The values leave out spin–orbit coupling."], "values": {"mean_charges_e": {"Ni": -0.17, "Si": 0.53, "Sb": 0.31}, "charges_of_unlike_sites_e": {"Ni1": 0.01, "Ni2": -0.29, "Ni3": -0.2}, "mean_basin_volumes_Å3": {"Ni": 11.2, "Si": 10.6, "Sb": 16.5}}, "structure": {"cell": {"a": 6.257, "b": 11.976, "c": 4.333, "beta": 128.17}, "sites": [["Ni", "4g", 0, 0.1223, 0], ["Ni", "4i", 0.4158, 0, 0.1733], ["Ni", "8j", 0.2391, 0.3154, 0.2483], ["Si", "4h", 0, 0.3384, 0.5], ["Sb", "2c", 0, 0, 0.5]], "relaxed_in": "r²SCAN", "starting_structure": "a calculated one from the Alexandria database"}, "ground_state": {"method": "r²SCAN", "program": "our DFT code", "energy_above_hull_meV_per_atom": 76, "magnetic_order": "none"}, "run_times": {"this_property": ["Our DFT code, r²SCAN single point with Bader charges (11 atoms, 720 k-points): 19 s on 16 vCPUs (AMD EPYC)."]}}